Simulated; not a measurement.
{"formula": "Ba4MgSi2N6", "space_group": "Fddd", "property": "point defect", "of": {"defect": "Nd on Ba's site", "site": ["Ba", "16g", 0.125, 0.125, 0.2938]}, "method": {"name": "r²SCAN supercell at one k-point, searched from several starting structures in PBEsol, relaxed in VASP, given its energies by single points in our DFT code, corrected for its size, and set against HSE06's band edges, with the 4f electrons of Nd held in the core, as many as Nd³⁺ has", "program": "VASP 6.6.1 for the supercells' structures, with our DFT code for their energies, our DFT code for the band edges and the permittivity, and pydefect 0.10.1 for the correction", "known_error": "This sort of defect wasn't checked systematically, but donors' levels deeper than 0.1 eV were 0.4 eV from measured ones on average, and anion vacancies' 0.6 eV; any level at which the 4f shell of Nd gains or loses an electron is missing, and so is any charge that needs one; formation energies were 0.5 eV off for Schottky and Frenkel pairs, nearly all in halides, and a like calculation of neutral oxygen vacancies was 0.8 eV off. All those tests but the oxygen vacancies' had VASP's energies for the supercells, and not our DFT code's. The cells weren't relaxed again in our DFT code, which would usually change the energies only slightly."}, "notes": ["Charges from +1 to −1 were calculated, in a supercell of 78 atoms whose images lie 11.4 Å apart. There, at one mean-value k-point, away from Γ, VASP relaxed eleven defect structures with PBEsol, and then, with r²SCAN, the best at each charge that the defect held. A relaxation stops, often at its first step in the second functional, once it is predicted to gain under 4 meV more in the first or 8 meV in the second, and that gain is counted. One that runs out of steps may have up to 50 meV left. The size correction (after Kumagai and Oba) uses a static permittivity of 19 to 26 by axis. Of two sites it is on the one that is lowest at a charge of +1, by 0.65 eV in PBEsol. Its other charges were started only there, and on another site its levels may differ.", "The remaining notes are on the crystal's structure and ground state.", "The gap in r²SCAN is typically 20 to 30% too narrow, by our tests."], "caution": "Some of these results are doubtful; see the notes after them.", "structure": {"origin_choice": 2, "cell": {"a": 7.89, "b": 11.363, "c": 20.414}, "sites": [["Ba", "16g", 0.125, 0.125, 0.2938], ["Ba", "16g", 0.125, 0.125, 0.4749], ["Mg", "8a", 0.125, 0.125, 0.125], ["Si", "16e", 0.4671, 0.125, 0.125], ["N", "16f", 0.125, 0.5099, 0.125], ["N", "32h", 0.0855, 0.3705, 0.4431]], "relaxed_in": "r²SCAN", "starting_structure": "a calculated one from the Materials Project"}, "values": {"host_band_gap_eV": 2.56, "stable_charges": [1, 0], "further_charges_may_be_stable": true, "transition_levels": [{"charges": "+1/0", "above_valence_band_eV": 2.53, "below_conduction_band_eV": 0.02, "kind": "shallow donor"}], "formation_energy_with_fermi_level_at_valence_band_top_eV": {"+1": -1.24, "0": 1.29}, "formation_energy_with_fermi_level_in_mid_gap_eV": 0.04, "growth_for_these_energies": {"favours_the_defect": "most", "chemical_potentials_from_elements_at_0_K_eV": {"Nd": -1.37, "Ba": 0.0}, "in_equilibrium_with": ["solid BaSiN₂ from the Materials Project", "solid Ba₃N from the Materials Project", "solid NdN from the Materials Project", "solid BaMg₃SiN₄ (structure by analogy)"]}}, "ground_state": {"method": "r²SCAN", "program": "our DFT code", "energy_above_hull_meV_per_atom": 0, "magnetic_order": "none"}, "notes_on_the_results": {"notes": ["Aligned by the mean electrostatic potential, HSE06's valence-band top lies 0.51 eV below r²SCAN's, and its conduction-band bottom 0.16 eV above r²SCAN's, whose gap is 1.89 eV with the supercell's settings. Unless it is said below, a deep level stays put while those edges move, so its depth changes by that edge's shift.", "The formation energies and levels are from single points in our DFT code with r²SCAN, at the same k-point, on the structures that VASP relaxed: the perfect cell's and the defect's at a charge of +1. The elements' energies are our DFT code's too, as the chemical potentials are. The structures, the spins, the orbitals that decide which states count and the band masses are VASP's. So are r²SCAN's own gap and band edges above. Our DFT code holds the 4f electrons of Nd in the core too, with an f projector that was set by agreement with VASP.", "The level (+1/0) is shallow: no deeper state of its electron was found by a search that began in PBEsol, and a hydrogen-like model with a calculated band mass of 0.81 free-electron masses binds it by roughly 0.024 eV.", "At a charge of +1, it has 4 N at 2.33 to 2.52 Å, where Ba had 6 N at 2.64 to 3.00 Å (of which 2 N are now 3.26 Å away), and lies 0.4 Å off the site.", "The 4f electrons of Nd are held in the core, so any band edge, level or trapping that they would bring is left out. At a charge of −1 the extra electrons spread widely from each of the search's usual starting structures that settled in PBEsol, whose conduction band lies too low. So four distorted starting structures were relaxed again at a k-point where that band lies 0.31 eV higher. None gave a settled structure with those electrons localised in the gap. A DX centre isn't ruled out.", "N₂ is taken as no richer than at 1000 K and 1 bar, and all else is at 0 K. With the Fermi level less than 1.24 eV above the valence-band top its energy is below zero, so it would form until it had pushed the Fermi level back.", "Only the nearest neighbours are listed, so longer bonds may be left out. HSE06 often makes so wide a gap too narrow, by a few tenths of an eV or, in the widest, by over 2 eV, so levels may lie further from one edge or both than is given, and one just inside the true gap may be missed. The edges' error also passes into the formation energies of charged states, and of those with a shallow or localised carrier."]}, "run_times": {"this_property": ["Our DFT code, r²SCAN single point, 2 runs: 19 s (26 atoms, 24 k-points) and 46 s (78 atoms, 1 k-point) on 4 vCPUs.", "Our DFT code, r²SCAN single point (78 atoms, 1 k-point, charged cell): 24 s on 16 vCPUs (Intel Xeon).", "Our DFT code, HSE06 single point with band energies (26 atoms, 24 k-points, bands at 3 k-points): 3.1 min on 16 vCPUs (AMD EPYC).", "Our DFT code, r²SCAN single point with band energies (26 atoms, 63 k-points, bands at 4 k-points): 8 s on 16 vCPUs (AMD EPYC).", "Our DFT code, r²SCAN DFPT Γ-point phonons, permittivity and Born charges with their ground state (26 atoms, 45 k-points, further k-points of its own for the field's response): 74 s on 16 vCPUs (AMD EPYC).", "pydefect, finite-size charge corrections, 10 runs: 2 to 3 s each on 4 vCPUs (AMD EPYC), summing to 24 s.", "Its runs, timed or not, include those on the perfect crystal, and any on an element, but not those behind its hull of competing phases."]}}